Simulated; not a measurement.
{"formula": "RbLiOs2O8", "space_group": "C2/m", "property": "magnetic ground state among collinear orders", "method": {"name": "r²SCAN", "program": "dft", "known_error": "On insulators without a U in our tests, it told rightly whether a magnet has a net moment or is an antiferromagnet in 124 of 135, missed measured ordered moments by 0.4 μB on average, and gave an order to 9 of 22 that really have none. Its competing phases and elements may have used any of our builds. Put on one zero, their energies agreed within 0.13 meV per atom in nine of ten, but about one magnetic run in fifty ended in another state."}, "notes": ["The moments are spins alone, and a site's is that within a sphere whose radius is about 0.4 of its atom's shortest bond.", "A label such as O1 counts that element's sites, in the structure's order.", "The values with spin–orbit coupling rest on a further run, with no atom moved and the spins started along c. All the others leave it out."], "caution": "Some of these results are doubtful; see the notes after them.", "structure": {"cell": {"a": 8.362, "b": 5.954, "c": 8.169, "beta": 95.99}, "sites": [["Rb", "2a", 0, 0, 0], ["Li", "2c", 0, 0, 0.5], ["Os", "4i", 0.3856, 0, 0.7033], ["O", "4i", 0.2455, 0, 0.5319], ["O", "4i", 0.3264, 0, 0.9015], ["O", "8j", 0.0084, 0.2489, 0.309]], "relaxed_in": "r²SCAN", "starting_structure": "a calculated one from the Alexandria database"}, "values": {"magnetic_order": "antiferromagnetic", "kind_of_order_is_decided_in_this_method": true, "net_moment_μB_per_formula_unit": 0.0, "site_moments_μB": {"Os": [0.29, -0.29], "O1": [0.08, -0.08], "O2": [0.09, -0.09], "O3": [0.1, -0.1]}, "with_spin_orbit": {"sizes_of_spin_moments_μB": {"Os": 0.28}}, "without_it_on_the_same_k_points": {"sizes_of_spin_moments_μB": {"Os": 0.29}}, "list_of_orders": [{"order": "the ground state's order (spins opposed in all of the Os–Os pairs at 4.00 Å, half at 4.84 Å and all at 5.02 Å)", "energy_meV_per_magnetic_atom": -4.2}, {"order": "spins opposed in none of the Os–Os pairs at 4.00 Å, half at 4.84 Å and all at 5.02 Å", "energy_meV_per_magnetic_atom": -3.8}, {"order": "spins opposed in none of the Os–Os pairs at 4.00 Å, none at 4.84 Å and all at 5.02 Å", "energy_meV_per_magnetic_atom": -2.3}, {"order": "spins opposed in all of the Os–Os pairs at 4.00 Å, all at 4.84 Å and all at 5.02 Å", "energy_meV_per_magnetic_atom": -2.2}, {"order": "parallel spins", "energy_meV_per_magnetic_atom": 0}]}, "ground_state": {"method": "r²SCAN", "program": "dft", "energy_above_hull_meV_per_atom": 35}, "notes_on_the_results": {"notes": ["By their coarse meshes of k-points, the list's energies can be several meV off.", "Spins are opposed in all of the Os–Os pairs at 4.00 Å and in half at 4.84 Å. The spins form (110) layers 1.1 to 3.7 Å apart, two up and two down.", "This is the lowest state found from 18 collinear starts. The list's distances and energies, per Os, are from rougher runs with fewer k-points, on the structure relaxed from parallel spins. With the full k-points, and relaxed only where that promised a gain, this state lies 4.2 meV per Os below parallel spins. Relaxing this order promised next to no gain, so its structure is the one to which the parallel start relaxed. The list leaves out further states, from −2.1 up.", "In r²SCAN, a gap as narrow as this crystal's is often half the real one, or less."]}}